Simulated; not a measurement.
{"material": "amorphous SiO₂/largely crystalline HfO₂ with an oxide layer of 50% Ga and 50% In", "family": "dipole layers between amorphous silica and largely crystalline hafnia", "design": {"dopant": "Ga", "codopant": "In", "share": 50}, "added_cations_1e14_per_cm2": {"Ga": 3.63, "In": 3.63}, "method": "Learned potentials made this structure. NEP89 quenched the two films, and PET-MAD relaxed them, and then, with every mass set to 25 u, melted the middle of the stack at 5000 K, held it at 3200 K for 4.5 ps, cooled it to 1400 K in 9 ps and then to 100 K, and relaxed it. r²SCAN at 500 eV (PAW, Γ point, dipole correction) then relaxed it for up to 12 steps, towards 0.12 eV/Å. Atoms tagged 0 stayed where the potentials put them, and those tagged 2 moved as one body. The undoped stacks' and crystalline oxides' values were calculated beforehand in the DFT code, with the same PAW files. A threshold shift is the vacuum step of a blank, which is the same stack with a layer of HfO₂, less this stack's.", "check_against_measurements": "This method missed its check: for six elements, differences between mean shifts were 0.32 V off, where 0.25 was allowed and predicting no change gives 0.44. That supports a large change's direction, and not its size. The other quantities are unchecked. No measured shift was compared for Ga. No measured shift was compared for In.", "limits": "There is no silicon channel, gate metal or fixed charge, and the layer was put at the interface by hand. The potentials have no explicit long-range electrostatics. PET-MAD's energies favour large dipoles more than r²SCAN's do, so it probably exaggerates differences between layers. The slab's free faces can set its gap. The melt's height is fixed by an assumed volume for each oxide, which the added thickness mostly repeats.", "note": "This is one small glass. Its step scatters from glass to glass by 0.6 to 1.2 V, depending on the layer, so only the mean of many is a prediction. A state's shares are as the DFT code divides it among the atoms, and another division would give other shares.", "zero_of_the_shifts": "The blank only adds HfO₂ to HfO₂, which should shift nothing, yet its vacuum step lies 0.26 ± 0.05 V from that of the stack with no layer, for an unknown cause. So the zero of these shifts is unsure by about that much, and those from the blank were mostly more negative than the measured ones. This layer's mean shift is negative from the blank and positive from the stack with no layer, so the calculation doesn't show which way it moves a threshold.", "threshold_shift_of_all_cells_V": {"mean": -0.091, "standard_error": 0.069, "cells": 128, "mean_from_the_stack_with_no_layer": 0.173}, "r2SCAN": {"vacuum_step_hafnia_less_silica_eV": -1.697, "slab_gap_eV": 3.207, "highest_filled_state_shares": {"O": 0.95, "Si": 0.0, "Hf": 0.05, "In": 0.0, "Ga": 0.0}, "lowest_empty_state_shares": {"O": 0.55, "Si": 0.02, "Hf": 0.12, "In": 0.29, "Ga": 0.03}, "threshold_shift_V": 0.595, "largest_force_left_eV_per_angstrom": 0.088, "dopants": {"Ga": {"effective_coordination_number": 4.4, "oxygen_bond_angstrom": 1.89, "share_of_its_oxygens_on_Si": 0.24, "share_of_its_oxygens_on_Hf": 0.94}, "In": {"effective_coordination_number": 4.61, "oxygen_bond_angstrom": 2.147, "share_of_its_oxygens_on_Si": 0.29, "share_of_its_oxygens_on_Hf": 0.88}}, "Si_O_Si_bridges": 41, "oxygens_on_one_Si": 14, "O_O_bonds": 0}, "structure_from_the_learned_potentials": {"cell_angstrom": [10.5, 10.5, 29.0], "elements": "O Si O Si O O Si Si O Si O Si O O O O Si O O O O Si Si O O O Si O O O O O Si O O O O Si O O O O Si O O Si Si Si O O O Si O O Si O O O O O O Si Si O O O O O Si Si Si Si O O O O O Hf O Hf O Hf O O O O Hf O O O Hf O O O Hf Hf O O O O O Hf O O O Hf O O O O O Hf Hf Hf Hf Hf Hf O O Hf O O O O Hf Hf O Hf O O Hf O Hf O O O O Hf Hf Hf O O O O In O In In Ga Ga O Ga O O O O In Ga O O O O O O", "tags": "11000111100000111010100001100110101010001001010000001100100111111111110012121112111122121221121111122122122212211212212221221212222211112212121111111111111111111111", "positions_angstrom": [[0.3, 0.74, 12.383], [7.143, 3.686, 10.952], [5.775, 4.204, 5.631], [0.482, 7.724, 6.274], [7.397, 4.171, 7.641], [3.001, 3.874, 10.068], [4.594, 9.614, 12.172], [3.625, 0.362, 16.295], [6.129, 3.216, 12.13], [7.151, 4.893, 6.194], [1.87, 5.605, 8.509], [2.647, 4.184, 8.52], [4.549, 8.046, 6.532], [10.038, 4.964, 7.505], [6.96, 2.643, 9.723], [2.588, 6.423, 15.233], [6.178, 6.558, 9.974], [0.224, 9.252, 5.73], [7.387, 7.675, 9.872], [6.677, 8.81, 7.645], [6.138, 9.141, 12.158], [1.114, 0.074, 6.182], [10.056, 5.0, 5.874], [2.691, 8.866, 8.435], [0.391, 0.531, 7.55], [0.79, 3.935, 11.552], [2.132, 3.114, 11.185], [0.072, 7.45, 7.85], [1.223, 1.496, 5.401], [10.136, 5.742, 9.981], [2.947, 2.784, 12.562], [8.544, 4.627, 5.37], [2.584, 8.938, 10.048], [0.797, 4.043, 5.394], [4.572, 0.54, 12.903], [3.434, 2.932, 5.685], [7.2, 10.204, 10.124], [5.918, 7.465, 7.163], [4.088, 4.281, 7.784], [10.306, 6.548, 5.392], [10.336, 8.381, 14.171], [8.363, 1.619, 7.736], [0.286, 5.98, 8.53], [8.719, 3.809, 11.336], [2.669, 10.062, 6.236], [2.88, 5.116, 14.253], [9.507, 0.617, 8.358], [7.537, 9.067, 8.99], [5.611, 6.534, 8.455], [2.092, 7.518, 6.222], [8.942, 9.605, 8.463], [4.738, 3.371, 6.588], [7.912, 0.583, 12.702], [9.864, 1.065, 9.88], [7.131, 2.637, 8.125], [1.788, 3.089, 7.647], [9.795, 5.893, 12.566], [5.706, 2.26, 7.358], [6.842, 6.506, 6.226], [3.826, 8.342, 12.872], [3.882, 9.717, 10.684], [7.486, 9.888, 11.705], [3.627, 7.038, 11.89], [6.794, 5.164, 10.415], [5.002, 6.827, 11.051], [2.516, 7.468, 10.766], [3.172, 5.751, 12.756], [1.193, 9.683, 10.4], [0.628, 0.644, 10.797], [9.96, 4.863, 11.354], [1.808, 2.898, 6.01], [3.081, 8.616, 6.87], [0.111, 0.329, 17.87], [2.021, 9.091, 23.626], [5.527, 5.406, 19.989], [5.521, 9.089, 23.622], [0.201, 8.493, 19.203], [0.519, 6.44, 19.384], [8.454, 0.434, 15.436], [3.772, 2.691, 23.188], [0.313, 5.013, 18.077], [7.027, 1.721, 19.334], [0.506, 0.691, 14.881], [1.629, 7.382, 17.564], [3.774, 4.161, 21.797], [7.273, 4.16, 21.806], [7.567, 6.909, 15.957], [2.03, 6.648, 23.571], [1.968, 0.127, 19.95], [0.271, 4.164, 21.81], [7.27, 2.687, 23.193], [7.262, 8.313, 19.11], [9.88, 2.878, 16.33], [9.02, 6.647, 23.578], [1.987, 9.408, 18.24], [0.249, 1.715, 19.562], [9.349, 5.791, 15.961], [5.775, 7.688, 16.912], [1.538, 4.238, 14.419], [2.025, 3.839, 23.618], [7.275, 1.434, 21.607], [5.662, 9.328, 18.22], [3.779, 6.689, 21.612], [0.263, 1.438, 21.612], [2.709, 9.506, 16.249], [5.524, 5.278, 22.094], [0.269, 9.409, 21.812], [7.274, 6.687, 21.616], [9.062, 2.767, 19.116], [3.77, 9.409, 21.806], [9.019, 3.838, 23.626], [9.163, 4.276, 17.45], [5.672, 4.047, 16.272], [3.772, 7.94, 23.199], [9.012, 9.345, 18.516], [0.271, 7.942, 23.206], [9.021, 5.279, 22.102], [8.976, 8.236, 16.903], [5.522, 1.395, 23.558], [7.271, 7.939, 23.202], [3.77, 1.434, 21.606], [9.035, 0.324, 20.005], [7.273, 9.406, 21.808], [5.522, 6.645, 23.572], [9.54, 10.283, 13.645], [0.27, 2.691, 23.196], [5.589, 0.146, 19.838], [5.522, 0.023, 22.089], [0.273, 6.69, 21.62], [9.019, 9.09, 23.63], [2.019, 0.026, 22.095], [5.518, 3.837, 23.619], [7.179, 6.332, 19.493], [3.233, 0.729, 17.864], [2.152, 5.544, 19.995], [9.056, 5.744, 19.922], [2.019, 1.399, 23.563], [9.019, 0.026, 22.096], [4.876, 2.427, 13.408], [2.024, 5.28, 22.096], [7.382, 0.205, 17.932], [9.017, 1.396, 23.569], [6.917, 2.669, 17.405], [5.038, 2.6, 19.374], [0.484, 7.068, 15.739], [7.68, 7.66, 14.208], [3.744, 4.344, 19.357], [1.62, 2.236, 14.198], [9.071, 7.42, 13.083], [6.881, 1.121, 16.17], [8.848, 8.951, 12.008], [9.959, 1.118, 16.303], [6.044, 2.349, 15.044], [4.238, 5.002, 17.405], [5.264, 0.022, 16.468], [2.061, 2.704, 19.465], [3.712, 7.015, 16.921], [3.525, 1.444, 19.626], [6.609, 5.289, 15.253], [3.369, 1.512, 15.2], [4.192, 4.17, 14.639], [1.805, 1.699, 10.497], [7.365, 5.369, 17.746], [3.821, 8.565, 18.587]]}, "structure_after_r2SCAN": {"cell_angstrom": [10.5, 10.5, 29.0], "elements": "O Si O Si O O Si Si O Si O Si O O O O Si O O O O Si Si O O O Si O O O O O Si O O O O Si O O O O Si O O Si Si Si O O O Si O O Si O O O O O O Si Si O O O O O Si Si Si Si O O O O O Hf O Hf O Hf O O O O Hf O O O Hf O O O Hf Hf O O O O O Hf O O O Hf O O O O O Hf Hf Hf Hf Hf Hf O O Hf O O O O Hf Hf O Hf O O Hf O Hf O O O O Hf Hf Hf O O O O In O In In Ga Ga O Ga O O O O In Ga O O O O O O", "tags": "11000111100000111010100001100110101010001001010000001100100111111111110012121112111122121221121111122122122212211212212221221212222211112212121111111111111111111111", "positions_angstrom": [[0.245, 0.814, 12.349], [7.124, 3.717, 10.946], [5.775, 4.204, 5.631], [0.482, 7.724, 6.274], [7.397, 4.171, 7.641], [2.976, 3.923, 10.081], [4.588, 9.738, 12.143], [3.626, 0.684, 16.219], [6.08, 3.283, 12.107], [7.151, 4.893, 6.194], [1.87, 5.605, 8.509], [2.647, 4.184, 8.52], [4.549, 8.046, 6.532], [10.038, 4.964, 7.505], [6.965, 2.664, 9.726], [2.634, 6.727, 15.164], [6.176, 6.586, 9.97], [0.224, 9.252, 5.73], [7.39, 7.693, 9.884], [6.677, 8.81, 7.645], [6.126, 9.265, 12.122], [1.114, 0.074, 6.182], [10.056, 5.0, 5.874], [2.691, 8.866, 8.435], [0.391, 0.531, 7.55], [0.742, 4.008, 11.606], [2.08, 3.201, 11.194], [0.072, 7.45, 7.85], [1.223, 1.496, 5.401], [10.116, 5.754, 9.974], [2.882, 2.934, 12.59], [8.544, 4.627, 5.37], [2.579, 9.021, 10.03], [0.797, 4.043, 5.394], [4.559, 0.66, 12.892], [3.434, 2.932, 5.685], [7.17, 10.247, 10.067], [5.918, 7.465, 7.163], [4.088, 4.281, 7.784], [10.306, 6.548, 5.392], [10.391, 8.555, 14.091], [8.363, 1.619, 7.736], [0.286, 5.98, 8.53], [8.689, 3.848, 11.375], [2.669, 10.062, 6.236], [2.883, 5.37, 14.245], [9.507, 0.617, 8.358], [7.537, 9.067, 8.99], [5.611, 6.534, 8.455], [2.092, 7.518, 6.222], [8.942, 9.605, 8.463], [4.738, 3.371, 6.588], [7.882, 0.702, 12.647], [9.844, 1.108, 9.863], [7.131, 2.637, 8.125], [1.788, 3.089, 7.647], [9.705, 5.997, 12.542], [5.706, 2.26, 7.358], [6.842, 6.506, 6.226], [3.837, 8.458, 12.847], [3.866, 9.823, 10.662], [7.479, 9.996, 11.654], [3.638, 7.16, 11.861], [6.784, 5.195, 10.414], [5.011, 6.905, 11.042], [2.513, 7.562, 10.758], [3.155, 5.889, 12.72], [1.189, 9.762, 10.373], [0.606, 0.706, 10.784], [9.906, 4.929, 11.367], [1.808, 2.898, 6.01], [3.081, 8.616, 6.87], [0.101, 0.727, 17.793], [2.018, 9.614, 23.512], [5.525, 5.89, 19.875], [5.518, 9.612, 23.508], [0.217, 8.928, 19.124], [0.502, 6.859, 19.252], [8.426, 0.739, 15.379], [3.769, 3.215, 23.074], [0.256, 5.439, 17.937], [7.102, 2.163, 19.224], [0.471, 0.932, 14.822], [1.623, 7.76, 17.476], [3.771, 4.684, 21.683], [7.27, 4.683, 21.692], [7.56, 7.285, 15.889], [2.027, 7.171, 23.456], [1.967, 0.597, 19.843], [0.268, 4.687, 21.695], [7.268, 3.21, 23.078], [7.264, 8.781, 19.098], [9.992, 3.218, 16.213], [9.018, 7.17, 23.463], [1.98, 9.806, 18.176], [0.285, 2.18, 19.438], [9.324, 6.13, 15.792], [5.793, 8.084, 16.9], [1.512, 4.554, 14.466], [2.022, 4.363, 23.504], [7.272, 1.958, 21.492], [5.662, 9.738, 18.201], [3.776, 7.212, 21.498], [0.26, 1.961, 21.497], [2.775, 9.788, 16.192], [5.521, 5.802, 21.98], [0.266, 9.933, 21.698], [7.271, 7.211, 21.501], [9.089, 3.227, 19.011], [3.767, 9.932, 21.691], [9.016, 4.362, 23.512], [9.147, 4.627, 17.271], [5.634, 4.407, 16.182], [3.77, 8.464, 23.084], [9.016, 9.762, 18.449], [0.268, 8.466, 23.091], [9.018, 5.802, 21.988], [8.9, 8.582, 16.902], [5.519, 1.918, 23.444], [7.268, 8.463, 23.088], [3.767, 1.958, 21.492], [8.988, 0.812, 19.891], [7.27, 9.93, 21.694], [5.52, 7.168, 23.457], [9.5, 10.433, 13.623], [0.267, 3.214, 23.082], [5.577, 0.629, 19.744], [5.519, 0.546, 21.975], [0.27, 7.213, 21.506], [9.016, 9.614, 23.516], [2.017, 0.55, 21.981], [5.516, 4.36, 23.504], [7.19, 6.784, 19.375], [3.156, 1.14, 17.736], [2.142, 6.001, 19.874], [9.058, 6.232, 19.846], [2.016, 1.922, 23.448], [9.016, 0.55, 21.982], [4.799, 2.552, 13.386], [2.021, 5.803, 21.982], [7.386, 0.622, 17.85], [9.014, 1.92, 23.455], [7.036, 3.112, 17.28], [5.041, 3.055, 19.175], [0.562, 7.266, 15.64], [7.746, 8.052, 14.148], [3.756, 4.81, 19.25], [1.52, 2.557, 14.229], [9.108, 7.59, 13.024], [6.89, 1.486, 16.112], [8.861, 9.093, 11.927], [9.921, 1.453, 16.21], [5.995, 2.648, 15.004], [4.255, 5.444, 17.301], [5.254, 0.388, 16.443], [2.078, 3.16, 19.34], [3.726, 7.464, 16.825], [3.546, 1.904, 19.489], [6.549, 5.68, 15.187], [3.34, 1.787, 15.093], [4.166, 4.411, 14.629], [1.773, 1.782, 10.516], [7.425, 5.796, 17.658], [3.814, 8.999, 18.564]]}, "run_times": ["melt and quench of 2 cells with the learned potential PET-MAD, 64 runs (164 atoms): 2,065 to 4,685 s each on 4 vCPUs (AMD EPYC, Intel Xeon).", "r²SCAN relaxation, 128 runs (164 atoms): 97 to 764 s each on 16 vCPUs (AMD EPYC, Intel Xeon).", "HSE06 single point, 4 runs (164 atoms): 404 to 773 s each on 16 vCPUs (AMD EPYC, Intel Xeon)."]}